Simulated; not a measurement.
{"subject": "GaAlAs₂ with Be on 12.5% of the Ga sites (1.4×10²¹ cm⁻³)", "series": ["Dopants on 12.5% of the Ga sites of GaAlAs₂ (1.4×10²¹ cm⁻³)", "Be on Ga in GaAlAs₂"], "host": {"name": "GaAlAs₂", "space_group": "P-4m2", "conventional_vectors_ang": {"a": [0.0, -4.014, 0.0], "b": [4.014, 0.0, 0.0], "c": [0.0, 0.0, 5.669]}, "about": "Its lattice was relaxed beforehand in our DFT code, with r²SCAN. It's an ordered model of an alloy whose real crystals are usually disordered.", "conduction_edge_at": "R", "valence_edge_at": "Γ"}, "cell": {"about": "One neutral dopant in a periodic cell with the undoped lattice, so the dopants form an ordered array, all of them substitutional, with no pairs, clusters or compensating defects. It doesn't show whether so much can be dissolved, or how much of it would be active in a real sample. In particular, one neutral dopant can't form a negative DX centre by taking another's electron.", "formula": "Ga7Al8As16Be", "nearest_dopants_apart_ang": 9.8, "vectors_ang": [[0.0, 8.028, 5.669], [8.028, 0.0, -5.669], [-8.028, 0.0, -5.669]]}, "structure": {"method": "r²SCAN in VASP 6.6.1 (our patched build), on a k-mesh of 3×3×3, through Γ, with our own optimiser. PBEsol first relaxed 6 starts with no symmetry in a cell of 64 atoms: the dopant on its site, with its neighbours moved out or in, with a bond broken in either of two ways, and shaken. r²SCAN then relaxed the lowest few there, each with the symmetry that it nearly had, and the best once more with no symmetry and a bond stretched. The lowest, and up to three others that might be lower at this concentration, were then relaxed in this cell. A form with less symmetry is taken only if it's lower by about 0.03 eV. In r²SCAN, a dopant whose valence differs from the replaced atom's began with a moment, and unless one is given lost it, or was lower without it. A hybrid's own relaxation, which wasn't run, might trap a carrier that this leaves free.", "site": "Ga site, beside 4 As", "point_group": "-42m", "keeps_the_site's_symmetry": true, "dopant's_move_ang": 0.0, "bonds_ang": ["As 2.309", "As 2.309", "As 2.309", "As 2.309"], "the_replaced_atom's_bonds_ang": ["As 2.460", "As 2.460", "As 2.460", "As 2.460"], "atoms_near_the_dopant_ang": ["Be 0.000 0.000 0.000", "As 0.000 1.882 1.338", "As -1.882 0.000 -1.338", "As 1.882 0.000 -1.338", "As 0.000 -1.882 1.338", "Ga 3.964 0.000 -0.026", "Ga -3.964 0.000 -0.026", "Ga 0.000 3.964 0.026", "Ga 0.000 -3.964 0.025", "Al 1.969 2.001 2.804", "Al -2.001 1.969 -2.804", "Al 2.001 1.969 -2.804", "Al -1.969 2.001 2.805", "Al -2.001 -1.969 -2.805", "Al 2.001 -1.969 -2.805", "Al -1.969 -2.001 2.805", "Al 1.969 -2.001 2.805"]}, "lattice_strain": {"method": "r²SCAN in VASP 6.6.1 (our patched build): the doped cell's stress, less the undoped cell's and corrected for the plane waves' cutoff and the forces left on its atoms, over the host's stiffness. This is the strain that would free the cell, to first order, averaged over the dopant's orientations. It includes the free carriers' own effect. The bands below are at the undoped lattice, and the gap's further change is the undoped host's under this strain, in r²SCAN.", "known_error": "Against measured lattices, for 17 dopants in Si, Ge, diamond, GaAs, GaSb and two oxides, the median error in the strain over the dopants' density was 0.25 Å³, or 9%, with every sign right, which passed our check. In those oxides, Nb's in SrTiO₃ was 1% too large, and Sn's in In₂O₃ 37% too small. It has no layered host.", "mean_linear_strain_percent": -0.525, "by_axis_percent": {"across c": -0.554, "along c": -0.468}, "linear_strain_over_the_dopants'_density_ang3": -3.84, "gap's_further_change_eV": 0.05}, "bands": {"method": "Each method is a self-consistent run in VASP 6.6.1 (our patched build) on the structure above, with a Gaussian smearing of 0.08 eV and no spin–orbit coupling. Our own script unfolds its orbitals by projecting them on the host's Bloch states. A doped cell's band edge is where most of the weight of the host's edge state has gone, so the dopant's own states may lie in the gap beyond it. Where the dopant splits degenerate states, an edge or valley is the mean of those that fold onto one k-point of the cell. Changes are from the same cell with no dopant, and an edge's own shift is against the mean potential at the cores of the host's atoms beyond the dopant's neighbours. A share on an atom is that of the weight within all the atoms' spheres. Carriers count as free where over half of their orbital (or 35%, if that gives a whole number of them) lies on the host's few states nearest the edge, or nearly all on its nearest dozen, and the edge itself holds some. Two filled orbitals that share one such state evenly count as one. The plane waves reach 430 eV, with the PAW files Al_GW, As_GW, Be_GW and Ga_d_GW. The undoped host's Fermi surface for that many carriers comes from fine k-meshes of its primitive cell, in the same method, at 0 K, and gives the rigid bands' values. The unfolded band's shift and slope at 4 pairs of k-points then give the values with the dopant, and those with the same carriers in a uniform background in its place. Those points lie away from the array's Bragg planes, on HSE06's surface for the nearest of 0.5, 1, 2 or 3 carriers in the cell. An ordered array also slows an orbital just by mixing in the host's states that it folds nearby, as a random alloy wouldn't. So the slope is divided by that which the same mixture of up to 14 of the nearest would have in the rigid bands. The Fermi level and the edges keep the array's repulsion between those states, except among nearly level ones, whose mean is taken. The optical mass is ne²/ε₀ωp², with ωp unscreened, so a measured plasma edge lies lower by about √ε∞. It has no enhancement by phonons. None of these functionals has the carriers' dynamical screening, which narrows a real doped crystal's gap, and only the hybrid has part of their exchange. The absorption edge is the lowest vertical transition that the carriers don't block, whether or not it's allowed, with no excitons or band tails. The band that holds no carriers is taken to shift as its edge does. The array folds host states near the valence edge onto each other, and the dopant's self-consistent potential mixes them. The scattering potential is the root-mean-square matrix element between those that first become nearly level, about 0.23 eV from the edge and 0.78 Å⁻¹ apart, times the cell's volume. Where a second band is nearly level at the same wavevector, the mean includes the element with it too, which may be zero by symmetry. In the Born approximation the rate of scattering between them goes as its square. It isn't a mobility, and says nothing of scattering between other states. It's left out where the dopant mixes them strongly with further levels.", "known_error": "The masses missed our check against measured plasma energies: for 10 pairs of host and dopant, HSE06's median error was 32%, and the meta-GGAs' 19 to 34%. In HSE06, Mo in In₂O₃ got no mass, and counts as a miss. P in Ge was within 1%, Sn in In₂O₃ about 10% too light, C in GaAs 45% too heavy, and Nb in SrTiO₃ 65% too light. Two labs' masses for Al in ZnO themselves differ by a factor of 1.8. The rise of the absorption edge, or of the Fermi level over the valence edge, missed our check: for 10 donors in oxides and GaN, HSE06's was always above the measured one, by a median of 0.24 eV, or 82%, and the meta-GGAs' by 0.23 to 0.29 eV. It had the right order in 39 of the 41 pairs of one lab's samples that differ by over 0.05 eV. The gap's narrowing by carriers missed our check: for Si in β-Ga₂O₃ and Zn in GaAs, HSE06 gave only about 12% of that inferred from measurements, and the meta-GGAs about 5%. In our tests on F in ZnO and Al in Si, a cutoff of 620 eV with finer grids moved the meta-GGAs' change of gap, Fermi level and mass by at most 1%. For Al in 54 atoms of Si, a finer k-mesh moved HSE06's by 3%, 1% and under 1%. The array's shape matters. For 147 dopants in two shapes of cell, scaled to one concentration, r²SCAN's change of gap differed by a median of 0.012 eV (28% of it), and for one in ten by over 0.04 eV, or more than its own size. Between two shapes of cell, for 120 donors and acceptors in r²SCAN, the dopant's effect on the Fermi level differed by a median of 0.006 eV (2% of its depth), and for one in ten by over 0.04 eV (9%). Its effect on the mass differed by under 4% of the mass for nine in ten.", "HSE06, a screened hybrid": {"k_mesh": "2×2×2, shifted off Γ", "spin": "It was run without spin.", "outcome": "Each dopant gives 1 free hole to the host's valence band, or 1.4×10²¹ cm⁻³.", "undoped_gap_eV": 1.824, "gap_change_eV": 0.045, "conduction_edge": {"shift_eV": 0.169, "weight_kept_percent": 96, "on_the_dopant_percent": 2.2, "split_between": [{"shift_eV": 0.055, "weight_percent": 50}, {"shift_eV": 0.292, "weight_percent": 46}]}, "valence_edge": {"shift_eV": 0.124, "weight_kept_percent": 99, "on_the_dopant_percent": 1.2}, "next_valleys": [{"band": "conduction", "at": "Γ", "from_the_edge_when_undoped_eV": 0.049, "change_eV": -0.016}, {"band": "conduction", "at": "0.94 of the way from Γ to M", "from_the_edge_when_undoped_eV": 0.254, "change_eV": -0.053}], "free_holes": {"with_the_dopant": {"fermi_level_below_the_valence_edge_eV": 0.289, "fermi_level_below_the_conduction_edge_eV": 2.159, "optical_mass_in_electron_masses": 0.494, "unscreened_plasma_energy_eV": 1.95}, "undoped_in_a_uniform_background": {"gap_change_eV": -0.009, "fermi_level_below_the_valence_edge_eV": 0.297, "absorption_edge's_rise_eV": 0.36, "optical_mass_in_electron_masses": 0.491, "unscreened_plasma_energy_eV": 1.96}, "undoped_with_rigid_bands": {"fermi_level_below_the_valence_edge_eV": 0.292, "absorption_edge's_rise_eV": 0.373, "optical_mass_in_electron_masses": 0.491, "optical_mass_by_axis": {"across c": 0.491, "along c": 0.49}, "unscreened_plasma_energy_eV": 1.96, "states_at_the_fermi_level_per_eV_cm3": 7.4e+21}}, "band_at_the_fermi_surface": {"slope_over_the_undoped_band's": 0.99, "at_each_pair_of_k_points": [0.99, 0.99, 1.0, 0.99], "with_only_the_seven_nearest_put_down_to_the_array": 0.99, "with_the_array's_own_slowing": 0.99, "weight_kept_percent": 98, "on_the_dopant_percent": 1.7, "mostly_in_its_shell": "p", "on_the_replaced_atom_when_undoped_percent": 1.9}, "scattering_potential_for_holes_eV_ang3": 17.0, "notes": ["It's given no absorption edge with the dopant, since the conduction band wasn't followed at that transition's k-point."]}, "r²SCAN, a meta-GGA": {"k_mesh": "6×6×6, shifted off Γ", "spin": "It was run without spin.", "outcome": "Each dopant gives 1 free hole to the host's valence band, or 1.4×10²¹ cm⁻³.", "undoped_gap_eV": 1.448, "gap_change_eV": 0.077, "conduction_edge": {"shift_eV": 0.173, "weight_kept_percent": 96, "on_the_dopant_percent": 2.0, "split_between": [{"shift_eV": 0.061, "weight_percent": 50}, {"shift_eV": 0.294, "weight_percent": 46}]}, "valence_edge": {"shift_eV": 0.096, "weight_kept_percent": 99, "on_the_dopant_percent": 1.2}, "next_valleys": [{"band": "conduction", "at": "Γ", "from_the_edge_when_undoped_eV": 0.074, "change_eV": -0.014}, {"band": "conduction", "at": "0.94 of the way from Γ to M", "from_the_edge_when_undoped_eV": 0.303, "change_eV": -0.05}], "free_holes": {"with_the_dopant": {"fermi_level_below_the_valence_edge_eV": 0.278, "fermi_level_below_the_conduction_edge_eV": 1.802, "optical_mass_in_electron_masses": 0.514, "unscreened_plasma_energy_eV": 1.92}, "undoped_in_a_uniform_background": {"gap_change_eV": 0.026, "fermi_level_below_the_valence_edge_eV": 0.285, "absorption_edge's_rise_eV": 0.4, "optical_mass_in_electron_masses": 0.511, "unscreened_plasma_energy_eV": 1.92}, "undoped_with_rigid_bands": {"fermi_level_below_the_valence_edge_eV": 0.287, "absorption_edge's_rise_eV": 0.383, "optical_mass_in_electron_masses": 0.506, "optical_mass_by_axis": {"across c": 0.506, "along c": 0.507}, "unscreened_plasma_energy_eV": 1.93, "states_at_the_fermi_level_per_eV_cm3": 7.6e+21}, "rigid_bands'_change_with_spin_orbit_coupling": {"fermi_level's_depth_eV": 0.094, "optical_mass_percent": 19}}, "band_at_the_fermi_surface": {"slope_over_the_undoped_band's": 0.98, "at_each_pair_of_k_points": [0.97, 0.98, 0.99, 0.99], "with_only_the_seven_nearest_put_down_to_the_array": 0.98, "with_the_array's_own_slowing": 0.98, "weight_kept_percent": 97, "on_the_dopant_percent": 1.7, "mostly_in_its_shell": "p", "on_the_replaced_atom_when_undoped_percent": 1.9}, "scattering_potential_for_holes_eV_ang3": 19.0, "notes": ["It's given no absorption edge with the dopant, since the conduction band wasn't followed at that transition's k-point."]}, "TASK, a meta-GGA made for band gaps": {"k_mesh": "6×6×6, shifted off Γ", "spin": "It was run without spin.", "outcome": "Each dopant gives 1 free hole to the host's valence band, or 1.4×10²¹ cm⁻³.", "undoped_gap_eV": 1.993, "gap_change_eV": 0.073, "conduction_edge": {"shift_eV": 0.185, "weight_kept_percent": 95, "on_the_dopant_percent": 1.7, "split_between": [{"shift_eV": 0.072, "weight_percent": 50}, {"shift_eV": 0.308, "weight_percent": 45}]}, "valence_edge": {"shift_eV": 0.112, "weight_kept_percent": 99, "on_the_dopant_percent": 1.0}, "next_valleys": [{"band": "conduction", "at": "Γ", "from_the_edge_when_undoped_eV": 0.159, "change_eV": -0.019}, {"band": "conduction", "at": "0.94 of the way from Γ to M", "from_the_edge_when_undoped_eV": 0.352, "change_eV": -0.049}], "free_holes": {"with_the_dopant": {"fermi_level_below_the_valence_edge_eV": 0.285, "fermi_level_below_the_conduction_edge_eV": 2.351, "optical_mass_in_electron_masses": 0.507, "unscreened_plasma_energy_eV": 1.93}, "undoped_in_a_uniform_background": {"gap_change_eV": 0.029, "fermi_level_below_the_valence_edge_eV": 0.294, "optical_mass_in_electron_masses": 0.503, "unscreened_plasma_energy_eV": 1.94}, "undoped_with_rigid_bands": {"fermi_level_below_the_valence_edge_eV": 0.296, "optical_mass_in_electron_masses": 0.499, "optical_mass_by_axis": {"across c": 0.499, "along c": 0.499}, "unscreened_plasma_energy_eV": 1.94, "states_at_the_fermi_level_per_eV_cm3": 7.4e+21}}, "band_at_the_fermi_surface": {"slope_over_the_undoped_band's": 0.98, "at_each_pair_of_k_points": [0.97, 0.98, 1.0, 0.99], "with_only_the_seven_nearest_put_down_to_the_array": 0.98, "with_the_array's_own_slowing": 0.98, "weight_kept_percent": 97, "on_the_dopant_percent": 1.5, "mostly_in_its_shell": "p", "on_the_replaced_atom_when_undoped_percent": 1.8}, "scattering_potential_for_holes_eV_ang3": 23.0}, "LAK, a meta-GGA made for gaps and bonding": {"k_mesh": "6×6×6, shifted off Γ", "spin": "It was run without spin.", "outcome": "Each dopant gives 1 free hole to the host's valence band, or 1.4×10²¹ cm⁻³.", "undoped_gap_eV": 1.808, "gap_change_eV": 0.057, "conduction_edge": {"shift_eV": 0.165, "weight_kept_percent": 96, "on_the_dopant_percent": 2.0, "split_between": [{"shift_eV": 0.064, "weight_percent": 50}, {"shift_eV": 0.274, "weight_percent": 46}]}, "valence_edge": {"shift_eV": 0.107, "weight_kept_percent": 99, "on_the_dopant_percent": 1.3}, "next_valleys": [{"band": "conduction", "at": "Γ", "from_the_edge_when_undoped_eV": 0.142, "change_eV": -0.016}, {"band": "conduction", "at": "0.94 of the way from Γ to M", "from_the_edge_when_undoped_eV": 0.247, "change_eV": -0.038}], "free_holes": {"with_the_dopant": {"fermi_level_below_the_valence_edge_eV": 0.278, "fermi_level_below_the_conduction_edge_eV": 2.143, "optical_mass_in_electron_masses": 0.529, "unscreened_plasma_energy_eV": 1.89}, "undoped_in_a_uniform_background": {"gap_change_eV": 0.018, "fermi_level_below_the_valence_edge_eV": 0.284, "absorption_edge's_rise_eV": 0.333, "optical_mass_in_electron_masses": 0.526, "unscreened_plasma_energy_eV": 1.89}, "undoped_with_rigid_bands": {"fermi_level_below_the_valence_edge_eV": 0.285, "absorption_edge's_rise_eV": 0.323, "optical_mass_in_electron_masses": 0.522, "optical_mass_by_axis": {"across c": 0.521, "along c": 0.524}, "unscreened_plasma_energy_eV": 1.9, "states_at_the_fermi_level_per_eV_cm3": 7.7e+21}}, "band_at_the_fermi_surface": {"slope_over_the_undoped_band's": 0.99, "at_each_pair_of_k_points": [0.98, 0.98, 1.0, 0.99], "with_only_the_seven_nearest_put_down_to_the_array": 0.99, "with_the_array's_own_slowing": 0.98, "weight_kept_percent": 97, "on_the_dopant_percent": 1.9, "mostly_in_its_shell": "p", "on_the_replaced_atom_when_undoped_percent": 2.0}, "scattering_potential_for_holes_eV_ang3": 19.0, "notes": ["It's given no absorption edge with the dopant, since the conduction band wasn't followed at that transition's k-point."]}, "agreement": "The methods agree on the number of free carriers. At the undoped lattice the gap widens in HSE06, r²SCAN, TASK and LAK. Against the rigid bands', the optical mass changes by no more than 8% in HSE06, r²SCAN, TASK and LAK."}, "run_times": ["PBEsol relaxation of a doped cell in VASP, 6 runs (64 atoms): 168 to 577 s each on 8 vCPUs (AMD EPYC, Intel Xeon).", "r²SCAN relaxation of a doped cell in VASP, 2 runs (64 atoms): 1,579 to 3,169 s each on 32 vCPUs (AMD EPYC).", "r²SCAN relaxation of a doped cell in VASP (32 atoms): 451 s on 16 vCPUs (AMD EPYC).", "r²SCAN bands of the doped cell in VASP (32 atoms): 268 s on 32 vCPUs (AMD EPYC).", "r²SCAN stress of the doped cell in VASP (32 atoms): 779 s on 16 vCPUs (AMD EPYC).", "r²SCAN stress of the undoped cell in VASP (32 atoms): 920 s on 16 vCPUs (AMD EPYC).", "r²SCAN bands of the undoped cell in VASP (32 atoms): 423 s on 32 vCPUs (AMD EPYC).", "r²SCAN bands of the undoped cell with carriers in a uniform background in VASP (32 atoms): 539 s on 32 vCPUs (Intel Xeon).", "TASK bands of the doped cell in VASP (32 atoms): 473 s on 32 vCPUs (AMD EPYC).", "TASK bands of the undoped cell in VASP (32 atoms): 413 s on 32 vCPUs (Intel Xeon).", "TASK bands of the undoped cell with carriers in a uniform background in VASP (32 atoms): 484 s on 32 vCPUs (AMD EPYC).", "LAK bands of the doped cell in VASP (32 atoms): 576 s on 32 vCPUs (AMD EPYC).", "LAK bands of the undoped cell in VASP (32 atoms): 290 s on 32 vCPUs (AMD EPYC).", "LAK bands of the undoped cell with carriers in a uniform background in VASP (32 atoms): 633 s on 32 vCPUs (Intel Xeon).", "HSE06 bands of the doped cell in VASP (32 atoms): 974 s on 32 vCPUs (AMD EPYC).", "HSE06 bands of the undoped cell in VASP (32 atoms): 1,103 s on 32 vCPUs (AMD EPYC).", "HSE06 bands of the undoped cell with carriers in a uniform background in VASP (32 atoms): 1,282 s on 32 vCPUs (AMD EPYC)."]}